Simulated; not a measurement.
{"material": "amorphous Y₀.₆Si₀.₄O₁.₇ on GaN", "family": "amorphous insulators on GaN and silicon carbide", "design": {"channel": "GaN", "host": "Y", "guest": "Si", "share": 0.4, "nitrogen": 0}, "what": "one periodic stack of amorphous Y₀.₆Si₀.₄O₁.₇ and GaN(0001), with two interfaces", "formula": "Ga120Y24H18N120O77Si16", "method": "Quenched from the melt with the learned potential PET-MAD, and partly relaxed in r²SCAN with the channel's inner planes held. The barriers use this stack's line-up, HSE06 edges for the channel, and dielectric-dependent PBE0 edges for the vibrating glass. The channel is two mirrored halves, whose backs are capped with hydrogen and face each other across a gap.", "check_against_measurements": {"summary": "Barriers for holes were compared with 18 photoemission values from three groups, mostly of simple oxides on GaN. A change of insulator within one group's values was 0.63 eV off, against 1.03 eV for predicting no change, but among the metal oxides alone it was hardly better than predicting no change. Barriers for electrons failed the same check (1.6 eV off, no better than no change), and oxynitrides, the interface's own dipole and the other properties are unchecked.", "properties": {"barrier for holes": {"bar": "missed, with an error in a change of 0.63 eV, where 0.5 was allowed and predicting no change gives 1.03", "least_change_taken_as_resolved": "0.65 eV"}}, "failed": {"barrier for electrons": "an error in a change of 1.63 eV, against a bar of 0.50 and 1.60 for predicting no change"}}, "known_limit": "Against 12 measured cases on GaN and SiC, ten of this method's conduction edges were within about 0.8 eV, as often high as low. MgO's was about 3 eV too low, and that of an oxide of Al and Ti 1.5 eV too high. So a change in the barrier for electrons between insulators was no better than predicting none.", "caveats": ["By our own rule, a cell is partly crystallised if its cations' strongest Bragg peak is over half a perfect crystal's. Glassy ones have 0.15 to 0.4 of it, and some lie between.", "The hybrid's gaps of these glasses can miss those of real films by about 2 eV either way. Silica's is 9.9 eV against a measured 8.9 (Afanas'ev and Stesmans, 2000), and MgO's barriers on GaN are 2.3 eV for holes and 0.1 for electrons, against a measured 1.2 and 2.8 (Supardan and colleagues, 2019)."], "quench_ps": 13.8, "partly_crystallised": false, "strongest_bragg_peak_of_the_cations": 0.334, "barriers_ev": {"electrons": 2.295, "holes": 1.458}, "r2scan_gap_at_one_k_point_ev": 2.254, "largest_force_left_ev_angstrom": 0.082, "structure_from_learned_potential": {"lattice_angstrom": [[9.567, 5.524, 0.0], [-9.567, 5.524, 0.0], [0.0, 0.0, 46.149]], "sites_fractional": [["Ga", 0.0143, 0.5103, 0.6075], ["Ga", 0.1725, 0.8446, 0.6076], ["Ga", 0.0018, 0.0042, 0.6097], ["Ga", 0.1719, 0.3344, 0.6062], ["Ga", 0.3438, 0.6689, 0.6071], ["Ga", 0.3397, 0.1702, 0.6036], ["Ga", 0.5055, 0.5035, 0.6042], ["Ga", 0.6722, 0.8398, 0.6097], ["Ga", 0.5021, 0.9994, 0.6082], ["Ga", 0.677, 0.3399, 0.6109], ["Ga", 0.835, 0.6686, 0.6106], ["Ga", 0.8396, 0.1721, 0.6093], ["N", 0.1785, 0.6786, 0.5944], ["N", 0.3399, 0.0039, 0.5926], ["N", 0.1674, 0.165, 0.5928], ["N", 0.3375, 0.5016, 0.5921], ["N", 0.5068, 0.8361, 0.5939], ["N", 0.5126, 0.3386, 0.5932], ["N", 0.6729, 0.6728, 0.5946], ["N", 0.837, 0.0049, 0.5946], ["N", 0.6699, 0.1703, 0.5962], ["N", 0.8426, 0.5058, 0.5955], ["N", 0.0001, 0.8348, 0.5957], ["N", 0.006, 0.3389, 0.5943], ["Ga", 0.1686, 0.6686, 0.5518], ["Ga", 0.3343, 0.9998, 0.5509], ["Ga", 0.1655, 0.1657, 0.5511], ["Ga", 0.3332, 0.5, 0.5506], ["Ga", 0.5014, 0.8337, 0.5518], ["Ga", 0.5028, 0.3342, 0.5511], ["Ga", 0.6686, 0.6688, 0.552], ["Ga", 0.8338, 0.0006, 0.5524], ["Ga", 0.667, 0.1675, 0.5528], ["Ga", 0.8341, 0.5008, 0.5526], ["Ga", 0.9995, 0.8335, 0.5526], ["Ga", 0.0002, 0.3336, 0.5519], ["N", 0.0, 0.5, 0.5378], ["N", 0.1667, 0.8333, 0.5378], ["N", 0.0, 0.0, 0.5378], ["N", 0.1667, 0.3333, 0.5378], ["N", 0.3333, 0.6667, 0.5378], ["N", 0.3333, 0.1667, 0.5378], ["N", 0.5, 0.5, 0.5378], ["N", 0.6667, 0.8333, 0.5378], ["N", 0.5, 0.0, 0.5378], ["N", 0.6667, 0.3333, 0.5378], ["N", 0.8333, 0.6667, 0.5378], ["N", 0.8333, 0.1667, 0.5378], ["Ga", 0.0, 0.5, 0.4954], ["Ga", 0.1667, 0.8333, 0.4954], ["Ga", 0.0, 0.0, 0.4954], ["Ga", 0.1667, 0.3333, 0.4954], ["Ga", 0.3333, 0.6667, 0.4954], ["Ga", 0.3333, 0.1667, 0.4954], ["Ga", 0.5, 0.5, 0.4954], ["Ga", 0.6667, 0.8333, 0.4954], ["Ga", 0.5, 0.0, 0.4954], ["Ga", 0.6667, 0.3333, 0.4954], ["Ga", 0.8333, 0.6667, 0.4954], ["Ga", 0.8333, 0.1667, 0.4954], ["N", 0.1667, 0.6667, 0.4815], ["N", 0.3333, 1.0, 0.4815], ["N", 0.1667, 0.1667, 0.4815], ["N", 0.3333, 0.5, 0.4815], ["N", 0.5, 0.8333, 0.4815], ["N", 0.5, 0.3333, 0.4815], ["N", 0.6667, 0.6667, 0.4815], ["N", 0.8333, 1.0, 0.4815], ["N", 0.6667, 0.1667, 0.4815], ["N", 0.8333, 0.5, 0.4815], ["N", 0.0, 0.8333, 0.4815], ["N", 1.0, 0.3333, 0.4815], ["Ga", 0.1667, 0.6667, 0.4391], ["Ga", 0.3333, 1.0, 0.4391], ["Ga", 0.1667, 0.1667, 0.4391], ["Ga", 0.3333, 0.5, 0.4391], ["Ga", 0.5, 0.8333, 0.4391], ["Ga", 0.5, 0.3333, 0.4391], ["Ga", 0.6667, 0.6667, 0.4391], ["Ga", 0.8333, 1.0, 0.4391], ["Ga", 0.6667, 0.1667, 0.4391], ["Ga", 0.8333, 0.5, 0.4391], ["Ga", 0.0, 0.8333, 0.4391], ["Ga", 1.0, 0.3333, 0.4391], ["N", 0.0, 0.5, 0.4253], ["N", 0.1667, 0.8333, 0.4253], ["N", 0.0, 0.0, 0.4253], ["N", 0.1667, 0.3333, 0.4253], ["N", 0.3333, 0.6667, 0.4253], ["N", 0.3333, 0.1667, 0.4253], ["N", 0.5, 0.5, 0.4253], ["N", 0.6667, 0.8333, 0.4253], ["N", 0.5, 0.0, 0.4253], ["N", 0.6667, 0.3333, 0.4253], ["N", 0.8333, 0.6667, 0.4253], ["N", 0.8333, 0.1667, 0.4253], ["Ga", 0.0, 0.5, 0.3829], ["Ga", 0.1667, 0.8333, 0.3829], ["Ga", 0.0, 0.0, 0.3829], ["Ga", 0.1667, 0.3333, 0.3829], ["Ga", 0.3333, 0.6667, 0.3829], ["Ga", 0.3333, 0.1667, 0.3829], ["Ga", 0.5, 0.5, 0.3829], ["Ga", 0.6667, 0.8333, 0.3829], ["Ga", 0.5, 0.0, 0.3829], ["Ga", 0.6667, 0.3333, 0.3829], ["Ga", 0.8333, 0.6667, 0.3829], ["Ga", 0.8333, 0.1667, 0.3829], ["N", 0.1667, 0.6667, 0.369], ["N", 0.3333, 1.0, 0.369], ["N", 0.1667, 0.1667, 0.369], ["N", 0.3333, 0.5, 0.369], ["N", 0.5, 0.8333, 0.369], ["N", 0.5, 0.3333, 0.369], ["N", 0.6667, 0.6667, 0.369], ["N", 0.8333, 1.0, 0.369], ["N", 0.6667, 0.1667, 0.369], ["N", 0.8333, 0.5, 0.369], ["N", 0.0, 0.8333, 0.369], ["N", 1.0, 0.3333, 0.369], ["H", 0.3333, 1.0, 0.3469], ["H", 0.1667, 0.1667, 0.3469], ["H", 0.3333, 0.5, 0.3469], ["H", 0.5, 0.8333, 0.3469], ["H", 0.6667, 0.6667, 0.3469], ["H", 0.6667, 0.1667, 0.3469], ["H", 0.8333, 0.5, 0.3469], ["H", 0.0, 0.8333, 0.3469], ["H", 1.0, 0.3333, 0.3469], ["Ga", 0.9949, 0.4982, 0.0061], ["Ga", 0.1567, 0.8334, 0.002], ["Ga", 0.9912, 0.9967, 0.9995], ["Ga", 0.1567, 0.3242, 0.9997], ["Ga", 0.3277, 0.6666, 0.0008], ["Ga", 0.3315, 0.17, 0.9992], ["Ga", 0.4933, 0.4996, 0.9989], ["Ga", 0.6577, 0.8319, 1.0], ["Ga", 0.4884, 0.9924, 0.0018], ["Ga", 0.665, 0.3357, 0.0015], ["Ga", 0.827, 0.6666, 0.9983], ["Ga", 0.823, 0.1633, 0.9972], ["N", 0.1611, 0.6655, 0.015], ["N", 0.3264, 0.0018, 0.0143], ["N", 0.1622, 0.1617, 0.0137], ["N", 0.3239, 0.4972, 0.013], ["N", 0.4911, 0.8298, 0.0151], ["N", 0.4964, 0.335, 0.014], ["N", 0.6596, 0.6637, 0.0135], ["N", 0.8269, 0.0018, 0.0134], ["N", 0.6577, 0.1617, 0.0133], ["N", 0.8316, 0.5035, 0.0146], ["N", 0.9904, 0.8308, 0.0143], ["N", 0.9904, 0.3286, 0.0135], ["Ga", 0.1674, 0.6675, 0.0573], ["Ga", 0.3328, 0.0013, 0.0565], ["Ga", 0.1663, 0.1653, 0.056], ["Ga", 0.3326, 0.4996, 0.0558], ["Ga", 0.4996, 0.8331, 0.0569], ["Ga", 0.4991, 0.3337, 0.0561], ["Ga", 0.6657, 0.6661, 0.0557], ["Ga", 0.8327, 0.0006, 0.0556], ["Ga", 0.6662, 0.1657, 0.0559], ["Ga", 0.8323, 0.5013, 0.0571], ["Ga", 0.9981, 0.833, 0.0562], ["Ga", 0.9986, 0.3309, 0.0565], ["N", 0.0, 0.5, 0.0701], ["N", 0.1667, 0.8333, 0.0701], ["N", 0.0, 0.0, 0.0701], ["N", 0.1667, 0.3333, 0.0701], ["N", 0.3333, 0.6667, 0.0701], ["N", 0.3333, 0.1667, 0.0701], ["N", 0.5, 0.5, 0.0701], ["N", 0.6667, 0.8333, 0.0701], ["N", 0.5, 0.0, 0.0701], ["N", 0.6667, 0.3333, 0.0701], ["N", 0.8333, 0.6667, 0.0701], ["N", 0.8333, 0.1667, 0.0701], ["Ga", 0.0, 0.5, 0.1126], ["Ga", 0.1667, 0.8333, 0.1126], ["Ga", 0.0, 0.0, 0.1126], ["Ga", 0.1667, 0.3333, 0.1126], ["Ga", 0.3333, 0.6667, 0.1126], ["Ga", 0.3333, 0.1667, 0.1126], ["Ga", 0.5, 0.5, 0.1126], ["Ga", 0.6667, 0.8333, 0.1126], ["Ga", 0.5, 0.0, 0.1126], ["Ga", 0.6667, 0.3333, 0.1126], ["Ga", 0.8333, 0.6667, 0.1126], ["Ga", 0.8333, 0.1667, 0.1126], ["N", 0.1667, 0.6667, 0.1264], ["N", 0.3333, 1.0, 0.1264], ["N", 0.1667, 0.1667, 0.1264], ["N", 0.3333, 0.5, 0.1264], ["N", 0.5, 0.8333, 0.1264], ["N", 0.5, 0.3333, 0.1264], ["N", 0.6667, 0.6667, 0.1264], ["N", 0.8333, 1.0, 0.1264], ["N", 0.6667, 0.1667, 0.1264], ["N", 0.8333, 0.5, 0.1264], ["N", 0.0, 0.8333, 0.1264], ["N", 1.0, 0.3333, 0.1264], ["Ga", 0.1667, 0.6667, 0.1688], ["Ga", 0.3333, 1.0, 0.1688], ["Ga", 0.1667, 0.1667, 0.1688], ["Ga", 0.3333, 0.5, 0.1688], ["Ga", 0.5, 0.8333, 0.1688], ["Ga", 0.5, 0.3333, 0.1688], ["Ga", 0.6667, 0.6667, 0.1688], ["Ga", 0.8333, 1.0, 0.1688], ["Ga", 0.6667, 0.1667, 0.1688], ["Ga", 0.8333, 0.5, 0.1688], ["Ga", 0.0, 0.8333, 0.1688], ["Ga", 1.0, 0.3333, 0.1688], ["N", 0.0, 0.5, 0.1827], ["N", 0.1667, 0.8333, 0.1827], ["N", 0.0, 0.0, 0.1827], ["N", 0.1667, 0.3333, 0.1827], ["N", 0.3333, 0.6667, 0.1827], ["N", 0.3333, 0.1667, 0.1827], ["N", 0.5, 0.5, 0.1827], ["N", 0.6667, 0.8333, 0.1827], ["N", 0.5, 0.0, 0.1827], ["N", 0.6667, 0.3333, 0.1827], ["N", 0.8333, 0.6667, 0.1827], ["N", 0.8333, 0.1667, 0.1827], ["Ga", 0.0, 0.5, 0.2251], ["Ga", 0.1667, 0.8333, 0.2251], ["Ga", 0.0, 0.0, 0.2251], ["Ga", 0.1667, 0.3333, 0.2251], ["Ga", 0.3333, 0.6667, 0.2251], ["Ga", 0.3333, 0.1667, 0.2251], ["Ga", 0.5, 0.5, 0.2251], ["Ga", 0.6667, 0.8333, 0.2251], ["Ga", 0.5, 0.0, 0.2251], ["Ga", 0.6667, 0.3333, 0.2251], ["Ga", 0.8333, 0.6667, 0.2251], ["Ga", 0.8333, 0.1667, 0.2251], ["N", 0.1667, 0.6667, 0.239], ["N", 0.3333, 1.0, 0.239], ["N", 0.1667, 0.1667, 0.239], ["N", 0.3333, 0.5, 0.239], ["N", 0.5, 0.8333, 0.239], ["N", 0.5, 0.3333, 0.239], ["N", 0.6667, 0.6667, 0.239], ["N", 0.8333, 1.0, 0.239], ["N", 0.6667, 0.1667, 0.239], ["N", 0.8333, 0.5, 0.239], ["N", 0.0, 0.8333, 0.239], ["N", 1.0, 0.3333, 0.239], ["H", 0.3333, 1.0, 0.2611], ["H", 0.1667, 0.1667, 0.2611], ["H", 0.3333, 0.5, 0.2611], ["H", 0.5, 0.8333, 0.2611], ["H", 0.6667, 0.6667, 0.2611], ["H", 0.6667, 0.1667, 0.2611], ["H", 0.8333, 0.5, 0.2611], ["H", 0.0, 0.8333, 0.2611], ["H", 1.0, 0.3333, 0.2611], ["Si", 0.3502, 0.3371, 0.6549], ["Y", 0.9285, 0.057, 0.8064], ["Y", 0.1956, 0.7435, 0.8255], ["O", 0.7201, 0.3692, 0.6515], ["Si", 0.4149, 0.347, 0.9378], ["O", 0.0605, 0.9338, 0.7126], ["Y", 0.6096, 0.7551, 0.7482], ["Y", 0.5499, 0.1664, 0.9377], ["Si", 0.7648, 0.508, 0.6714], ["O", 0.6114, 0.2632, 0.7512], ["O", 0.3557, 0.1962, 0.9576], ["O", 0.2496, 0.6931, 0.7521], ["O", 0.9758, 0.0628, 0.7617], ["O", 0.4617, 0.5728, 0.7212], ["O", 0.2804, 0.4891, 0.8372], ["O", 0.3655, 0.7531, 0.8508], ["Y", 0.8364, 0.0139, 0.6774], ["O", 0.8259, 0.3812, 0.847], ["O", 0.2874, 0.5561, 0.8932], ["O", 0.3025, 0.6822, 0.9601], ["O", 0.9128, 0.9739, 0.8961], ["O", 0.6749, 0.8419, 0.6496], ["O", 0.3398, 0.3063, 0.6891], ["O", 0.0646, 0.5339, 0.6469], ["Y", 0.1502, 0.018, 0.7545], ["O", 0.8717, 0.2384, 0.7918], ["Y", 0.997, 0.8591, 0.864], ["O", 0.6512, 0.5083, 0.6947], ["Y", 0.686, 0.2615, 0.7961], ["O", 0.1445, 0.2764, 0.8064], ["O", 0.0136, 0.9324, 0.8198], ["O", 0.7523, 0.1486, 0.7097], ["O", 0.9465, 0.1542, 0.8526], ["Y", 0.5773, 0.656, 0.6772], ["Y", 0.2359, 0.3782, 0.7198], ["O", 0.6344, 0.0791, 0.8251], ["Si", 0.8672, 0.0838, 0.8827], ["O", 0.2866, 0.8304, 0.9143], ["Y", 0.1762, 0.0615, 0.677], ["O", 0.7478, 0.2767, 0.9105], ["O", 0.8157, 0.6637, 0.9587], ["Si", 0.1805, 0.5441, 0.7688], ["O", 0.1669, 0.9887, 0.9038], ["Si", 0.3691, 0.8501, 0.7628], ["O", 0.4891, 0.4796, 0.6448], ["O", 0.9008, 0.6048, 0.8861], ["O", 0.0197, 0.2083, 0.7032], ["Si", 0.5617, 0.4035, 0.8262], ["O", 0.6349, 0.8253, 0.9617], ["O", 0.2168, 0.8857, 0.8609], ["Si", 0.6511, 0.6388, 0.8692], ["Si", 0.2966, 0.8224, 0.949], ["Si", 0.2942, 0.415, 0.8069], ["O", 0.7735, 0.7533, 0.8489], ["Si", 0.8731, 0.2772, 0.9306], ["O", 0.7945, 0.1688, 0.9573], ["Y", 0.0204, 0.3645, 0.8299], ["O", 0.3108, 0.2555, 0.7458], ["O", 0.8548, 0.1841, 0.6488], ["O", 0.7115, 0.8478, 0.7948], ["O", 0.1249, 0.2913, 0.9614], ["O", 0.1678, 0.494, 0.691], ["Si", 0.2817, 0.9479, 0.8926], ["O", 0.1023, 0.5459, 0.7978], ["Y", 0.536, 0.4119, 0.7375], ["Y", 0.536, 0.0866, 0.7222], ["O", 0.1627, 0.8203, 0.9629], ["O", 0.4437, 0.0759, 0.8937], ["Y", 0.6322, 0.1791, 0.8653], ["O", 0.3332, 0.9719, 0.7564], ["Y", 0.8888, 0.7215, 0.7225], ["O", 0.4351, 0.4082, 0.8089], ["O", 0.7037, 0.6231, 0.755], ["O", 0.9961, 0.007, 0.6497], ["Y", 0.1056, 0.1228, 0.9283], ["O", 0.4417, 0.9611, 0.9613], ["O", 0.6856, 0.3502, 0.963], ["O", 0.8018, 0.6441, 0.6509], ["O", 0.6899, 0.6508, 0.903], ["O", 0.2893, 0.3273, 0.9171], ["O", 0.0852, 0.4158, 0.7477], ["O", 0.5953, 0.4802, 0.8575], ["O", 0.468, 0.9596, 0.647], ["Y", 0.5723, 0.8675, 0.828], ["O", 0.3487, 0.6371, 0.6469], ["Y", 0.7699, 0.5063, 0.9256], ["O", 0.6945, 0.4734, 0.8044], ["Si", 0.2128, 0.6072, 0.6659], ["O", 0.2612, 0.7584, 0.6808], ["O", 0.0817, 0.5539, 0.8562], ["Y", 0.9099, 0.199, 0.7449], ["O", 0.959, 0.6677, 0.8325], ["O", 0.7394, 0.817, 0.7089], ["O", 0.9716, 0.9778, 0.9602], ["O", 0.9911, 0.7863, 0.764], ["O", 0.1981, 0.9015, 0.6468], ["Si", 0.3541, 0.611, 0.8629], ["Y", 0.8341, 0.7138, 0.7982], ["O", 0.3926, 0.8313, 0.7969], ["Y", 0.7816, 0.822, 0.9359], ["O", 0.5292, 0.2464, 0.8312], ["Si", 0.9307, 0.5461, 0.8567], ["O", 0.3505, 0.1982, 0.6429], ["O", 0.8888, 0.53, 0.694], ["O", 0.5238, 0.6697, 0.8618], ["O", 0.3132, 0.5189, 0.7793], ["O", 0.2068, 0.3305, 0.645], ["O", 0.4511, 0.477, 0.9595], ["O", 0.7025, 0.022, 0.8795], ["O", 0.9875, 0.436, 0.9386], ["Si", 0.3296, 0.912, 0.6658], ["O", 0.9454, 0.2082, 0.909], ["Y", 0.9356, 0.3516, 0.6801], ["Y", 0.2149, 0.48, 0.9342], ["O", 0.5151, 0.8977, 0.7448], ["O", 0.3611, 0.0255, 0.6913], ["O", 0.5417, 0.354, 0.9194]]}, "structure_after_r2scan": {"lattice_angstrom": [[9.567, 5.524, 0.0], [-9.567, 5.524, 0.0], [0.0, 0.0, 46.149]], "sites_fractional": [["Ga", 0.0157, 0.5094, 0.6077], ["Ga", 0.1735, 0.8434, 0.6077], ["Ga", 0.0035, 0.0033, 0.6101], ["Ga", 0.1725, 0.3336, 0.6059], ["Ga", 0.3445, 0.668, 0.6066], ["Ga", 0.3403, 0.1694, 0.6034], ["Ga", 0.5055, 0.5019, 0.6044], ["Ga", 0.6731, 0.8384, 0.6101], ["Ga", 0.5028, 0.9981, 0.6079], ["Ga", 0.6781, 0.3381, 0.6107], ["Ga", 0.835, 0.6663, 0.6108], ["Ga", 0.8408, 0.1709, 0.6095], ["N", 0.1791, 0.6778, 0.5943], ["N", 0.3405, 0.0031, 0.5925], ["N", 0.1681, 0.1642, 0.5926], ["N", 0.3384, 0.5006, 0.5919], ["N", 0.5084, 0.8354, 0.5937], ["N", 0.5137, 0.3379, 0.5932], ["N", 0.6734, 0.6711, 0.5948], ["N", 0.8383, 0.0037, 0.5948], ["N", 0.6711, 0.169, 0.596], ["N", 0.8439, 0.5049, 0.5956], ["N", 0.0006, 0.8332, 0.5959], ["N", 0.0065, 0.3382, 0.5942], ["Ga", 0.1685, 0.6685, 0.5519], ["Ga", 0.3343, 0.9996, 0.551], ["Ga", 0.1653, 0.1655, 0.5512], ["Ga", 0.3335, 0.5, 0.5506], ["Ga", 0.5017, 0.8337, 0.5518], ["Ga", 0.5029, 0.3342, 0.5512], ["Ga", 0.6687, 0.6687, 0.5522], ["Ga", 0.8339, 0.0005, 0.5526], ["Ga", 0.6673, 0.1674, 0.5529], ["Ga", 0.8344, 0.5009, 0.5527], ["Ga", 0.9994, 0.8333, 0.5528], ["Ga", 0.0003, 0.3336, 0.5519], ["N", 0.0, 0.5, 0.5378], ["N", 0.1667, 0.8333, 0.5378], ["N", 0.0, 0.0, 0.5378], ["N", 0.1667, 0.3333, 0.5378], ["N", 0.3333, 0.6667, 0.5378], ["N", 0.3333, 0.1667, 0.5378], ["N", 0.5, 0.5, 0.5378], ["N", 0.6667, 0.8333, 0.5378], ["N", 0.5, 0.0, 0.5378], ["N", 0.6667, 0.3333, 0.5378], ["N", 0.8333, 0.6667, 0.5378], ["N", 0.8333, 0.1667, 0.5378], ["Ga", 0.0, 0.5, 0.4954], ["Ga", 0.1667, 0.8333, 0.4954], ["Ga", 0.0, 0.0, 0.4954], ["Ga", 0.1667, 0.3333, 0.4954], ["Ga", 0.3333, 0.6667, 0.4954], ["Ga", 0.3333, 0.1667, 0.4954], ["Ga", 0.5, 0.5, 0.4954], ["Ga", 0.6667, 0.8333, 0.4954], ["Ga", 0.5, 0.0, 0.4954], ["Ga", 0.6667, 0.3333, 0.4954], ["Ga", 0.8333, 0.6667, 0.4954], ["Ga", 0.8333, 0.1667, 0.4954], ["N", 0.1667, 0.6667, 0.4815], ["N", 0.3333, 1.0, 0.4815], ["N", 0.1667, 0.1667, 0.4815], ["N", 0.3333, 0.5, 0.4815], ["N", 0.5, 0.8333, 0.4815], ["N", 0.5, 0.3333, 0.4815], ["N", 0.6667, 0.6667, 0.4815], ["N", 0.8333, 1.0, 0.4815], ["N", 0.6667, 0.1667, 0.4815], ["N", 0.8333, 0.5, 0.4815], ["N", 0.0, 0.8333, 0.4815], ["N", 1.0, 0.3333, 0.4815], ["Ga", 0.1667, 0.6667, 0.4391], ["Ga", 0.3333, 1.0, 0.4391], ["Ga", 0.1667, 0.1667, 0.4391], ["Ga", 0.3333, 0.5, 0.4391], ["Ga", 0.5, 0.8333, 0.4391], ["Ga", 0.5, 0.3333, 0.4391], ["Ga", 0.6667, 0.6667, 0.4391], ["Ga", 0.8333, 1.0, 0.4391], ["Ga", 0.6667, 0.1667, 0.4391], ["Ga", 0.8333, 0.5, 0.4391], ["Ga", 0.0, 0.8333, 0.4391], ["Ga", 1.0, 0.3333, 0.4391], ["N", 0.0, 0.5, 0.4253], ["N", 0.1667, 0.8333, 0.4253], ["N", 0.0, 0.0, 0.4253], ["N", 0.1667, 0.3333, 0.4253], ["N", 0.3333, 0.6667, 0.4253], ["N", 0.3333, 0.1667, 0.4253], ["N", 0.5, 0.5, 0.4253], ["N", 0.6667, 0.8333, 0.4253], ["N", 0.5, 0.0, 0.4253], ["N", 0.6667, 0.3333, 0.4253], ["N", 0.8333, 0.6667, 0.4253], ["N", 0.8333, 0.1667, 0.4253], ["Ga", 0.0, 0.5, 0.3829], ["Ga", 0.1667, 0.8333, 0.3829], ["Ga", 0.0, 0.0, 0.3829], ["Ga", 0.1667, 0.3333, 0.3829], ["Ga", 0.3333, 0.6667, 0.3829], ["Ga", 0.3333, 0.1667, 0.3829], ["Ga", 0.5, 0.5, 0.3829], ["Ga", 0.6667, 0.8333, 0.3829], ["Ga", 0.5, 0.0, 0.3829], ["Ga", 0.6667, 0.3333, 0.3829], ["Ga", 0.8333, 0.6667, 0.3829], ["Ga", 0.8333, 0.1667, 0.3829], ["N", 0.1667, 0.6667, 0.369], ["N", 0.3333, 1.0, 0.369], ["N", 0.1667, 0.1667, 0.369], ["N", 0.3333, 0.5, 0.369], ["N", 0.5, 0.8333, 0.369], ["N", 0.5, 0.3333, 0.369], ["N", 0.6667, 0.6667, 0.369], ["N", 0.8333, 1.0, 0.369], ["N", 0.6667, 0.1667, 0.369], ["N", 0.8333, 0.5, 0.369], ["N", 0.0, 0.8333, 0.369], ["N", 1.0, 0.3333, 0.369], ["H", 0.3333, 1.0, 0.3469], ["H", 0.1667, 0.1667, 0.3469], ["H", 0.3333, 0.5, 0.3469], ["H", 0.5, 0.8333, 0.3469], ["H", 0.6667, 0.6667, 0.3469], ["H", 0.6667, 0.1667, 0.3469], ["H", 0.8333, 0.5, 0.3469], ["H", 0.0, 0.8333, 0.3469], ["H", 1.0, 0.3333, 0.3469], ["Ga", 0.9949, 0.4972, 0.0048], ["Ga", 0.1568, 0.8322, 0.0017], ["Ga", 0.9909, 0.9956, 0.9992], ["Ga", 0.1563, 0.3224, 0.9997], ["Ga", 0.3278, 0.6656, 0.0008], ["Ga", 0.3317, 0.1687, 0.9992], ["Ga", 0.4932, 0.4983, 0.9987], ["Ga", 0.6579, 0.8313, 0.9997], ["Ga", 0.4884, 0.9911, 0.0017], ["Ga", 0.6649, 0.3348, 0.0013], ["Ga", 0.8267, 0.6657, 0.9982], ["Ga", 0.8231, 0.1624, 0.9972], ["N", 0.1608, 0.6643, 0.0148], ["N", 0.3266, 0.0007, 0.0142], ["N", 0.1622, 0.1602, 0.0137], ["N", 0.3241, 0.4962, 0.0129], ["N", 0.4912, 0.8288, 0.0151], ["N", 0.4963, 0.3342, 0.014], ["N", 0.6595, 0.663, 0.0134], ["N", 0.827, 0.001, 0.0134], ["N", 0.6575, 0.1608, 0.0133], ["N", 0.8318, 0.5027, 0.0143], ["N", 0.9907, 0.8298, 0.0141], ["N", 0.9903, 0.3279, 0.0133], ["Ga", 0.1669, 0.6671, 0.0571], ["Ga", 0.3328, 0.0011, 0.0564], ["Ga", 0.1663, 0.165, 0.0559], ["Ga", 0.3326, 0.4995, 0.0556], ["Ga", 0.4997, 0.8329, 0.0568], ["Ga", 0.499, 0.3336, 0.056], ["Ga", 0.6657, 0.666, 0.0555], ["Ga", 0.8327, 0.0004, 0.0555], ["Ga", 0.666, 0.1655, 0.0558], ["Ga", 0.8326, 0.5014, 0.0568], ["Ga", 0.9981, 0.8329, 0.0561], ["Ga", 0.9985, 0.3312, 0.0563], ["N", 0.0, 0.5, 0.0701], ["N", 0.1667, 0.8333, 0.0701], ["N", 0.0, 0.0, 0.0701], ["N", 0.1667, 0.3333, 0.0701], ["N", 0.3333, 0.6667, 0.0701], ["N", 0.3333, 0.1667, 0.0701], ["N", 0.5, 0.5, 0.0701], ["N", 0.6667, 0.8333, 0.0701], ["N", 0.5, 0.0, 0.0701], ["N", 0.6667, 0.3333, 0.0701], ["N", 0.8333, 0.6667, 0.0701], ["N", 0.8333, 0.1667, 0.0701], ["Ga", 0.0, 0.5, 0.1126], ["Ga", 0.1667, 0.8333, 0.1126], ["Ga", 0.0, 0.0, 0.1126], ["Ga", 0.1667, 0.3333, 0.1126], ["Ga", 0.3333, 0.6667, 0.1126], ["Ga", 0.3333, 0.1667, 0.1126], ["Ga", 0.5, 0.5, 0.1126], ["Ga", 0.6667, 0.8333, 0.1126], ["Ga", 0.5, 0.0, 0.1126], ["Ga", 0.6667, 0.3333, 0.1126], ["Ga", 0.8333, 0.6667, 0.1126], ["Ga", 0.8333, 0.1667, 0.1126], ["N", 0.1667, 0.6667, 0.1264], ["N", 0.3333, 1.0, 0.1264], ["N", 0.1667, 0.1667, 0.1264], ["N", 0.3333, 0.5, 0.1264], ["N", 0.5, 0.8333, 0.1264], ["N", 0.5, 0.3333, 0.1264], ["N", 0.6667, 0.6667, 0.1264], ["N", 0.8333, 1.0, 0.1264], ["N", 0.6667, 0.1667, 0.1264], ["N", 0.8333, 0.5, 0.1264], ["N", 0.0, 0.8333, 0.1264], ["N", 1.0, 0.3333, 0.1264], ["Ga", 0.1667, 0.6667, 0.1688], ["Ga", 0.3333, 1.0, 0.1688], ["Ga", 0.1667, 0.1667, 0.1688], ["Ga", 0.3333, 0.5, 0.1688], ["Ga", 0.5, 0.8333, 0.1688], ["Ga", 0.5, 0.3333, 0.1688], ["Ga", 0.6667, 0.6667, 0.1688], ["Ga", 0.8333, 1.0, 0.1688], ["Ga", 0.6667, 0.1667, 0.1688], ["Ga", 0.8333, 0.5, 0.1688], ["Ga", 0.0, 0.8333, 0.1688], ["Ga", 1.0, 0.3333, 0.1688], ["N", 0.0, 0.5, 0.1827], ["N", 0.1667, 0.8333, 0.1827], ["N", 0.0, 0.0, 0.1827], ["N", 0.1667, 0.3333, 0.1827], ["N", 0.3333, 0.6667, 0.1827], ["N", 0.3333, 0.1667, 0.1827], ["N", 0.5, 0.5, 0.1827], ["N", 0.6667, 0.8333, 0.1827], ["N", 0.5, 0.0, 0.1827], ["N", 0.6667, 0.3333, 0.1827], ["N", 0.8333, 0.6667, 0.1827], ["N", 0.8333, 0.1667, 0.1827], ["Ga", 0.0, 0.5, 0.2251], ["Ga", 0.1667, 0.8333, 0.2251], ["Ga", 0.0, 0.0, 0.2251], ["Ga", 0.1667, 0.3333, 0.2251], ["Ga", 0.3333, 0.6667, 0.2251], ["Ga", 0.3333, 0.1667, 0.2251], ["Ga", 0.5, 0.5, 0.2251], ["Ga", 0.6667, 0.8333, 0.2251], ["Ga", 0.5, 0.0, 0.2251], ["Ga", 0.6667, 0.3333, 0.2251], ["Ga", 0.8333, 0.6667, 0.2251], ["Ga", 0.8333, 0.1667, 0.2251], ["N", 0.1667, 0.6667, 0.239], ["N", 0.3333, 1.0, 0.239], ["N", 0.1667, 0.1667, 0.239], ["N", 0.3333, 0.5, 0.239], ["N", 0.5, 0.8333, 0.239], ["N", 0.5, 0.3333, 0.239], ["N", 0.6667, 0.6667, 0.239], ["N", 0.8333, 1.0, 0.239], ["N", 0.6667, 0.1667, 0.239], ["N", 0.8333, 0.5, 0.239], ["N", 0.0, 0.8333, 0.239], ["N", 1.0, 0.3333, 0.239], ["H", 0.3333, 1.0, 0.2611], ["H", 0.1667, 0.1667, 0.2611], ["H", 0.3333, 0.5, 0.2611], ["H", 0.5, 0.8333, 0.2611], ["H", 0.6667, 0.6667, 0.2611], ["H", 0.6667, 0.1667, 0.2611], ["H", 0.8333, 0.5, 0.2611], ["H", 0.0, 0.8333, 0.2611], ["H", 1.0, 0.3333, 0.2611], ["Si", 0.3485, 0.3347, 0.6547], ["Y", 0.9281, 0.0508, 0.8068], ["Y", 0.1985, 0.7387, 0.8259], ["O", 0.7238, 0.3653, 0.651], ["Si", 0.4163, 0.3423, 0.9378], ["O", 0.069, 0.9322, 0.7134], ["Y", 0.6217, 0.7545, 0.7479], ["Y", 0.5545, 0.1631, 0.9374], ["Si", 0.7679, 0.5012, 0.6716], ["O", 0.6194, 0.2578, 0.7514], ["O", 0.3576, 0.1927, 0.9578], ["O", 0.2584, 0.6879, 0.752], ["O", 0.9783, 0.056, 0.7621], ["O", 0.4732, 0.5699, 0.7215], ["O", 0.2801, 0.4798, 0.8381], ["O", 0.3686, 0.7457, 0.8504], ["Y", 0.8403, 0.0117, 0.678], ["O", 0.8295, 0.3769, 0.8467], ["O", 0.2963, 0.5558, 0.8939], ["O", 0.3035, 0.6792, 0.9601], ["O", 0.9177, 0.9717, 0.8962], ["O", 0.6798, 0.8386, 0.6499], ["O", 0.3379, 0.3022, 0.6887], ["O", 0.0696, 0.532, 0.647], ["Y", 0.1574, 0.0168, 0.7555], ["O", 0.878, 0.2336, 0.7916], ["Y", 0.0006, 0.8553, 0.8642], ["O", 0.6533, 0.4953, 0.6952], ["Y", 0.692, 0.2546, 0.7963], ["O", 0.1469, 0.27, 0.8064], ["O", 0.0151, 0.9273, 0.8201], ["O", 0.7573, 0.1382, 0.7097], ["O", 0.9476, 0.1507, 0.853], ["Y", 0.5903, 0.6515, 0.6776], ["Y", 0.2458, 0.3788, 0.7206], ["O", 0.6453, 0.0727, 0.8255], ["Si", 0.8719, 0.0826, 0.8836], ["O", 0.2901, 0.8265, 0.9143], ["Y", 0.1803, 0.0593, 0.6777], ["O", 0.7538, 0.2777, 0.9107], ["O", 0.8145, 0.6615, 0.9586], ["Si", 0.1873, 0.5402, 0.7694], ["O", 0.1716, 0.9857, 0.9039], ["Si", 0.3751, 0.8464, 0.7625], ["O", 0.4886, 0.4771, 0.6448], ["O", 0.9029, 0.5996, 0.8864], ["O", 0.0276, 0.2081, 0.7033], ["Si", 0.5659, 0.3955, 0.8262], ["O", 0.636, 0.8257, 0.9615], ["O", 0.2209, 0.8818, 0.861], ["Si", 0.6545, 0.6323, 0.8688], ["Si", 0.2992, 0.82, 0.949], ["Si", 0.2968, 0.4078, 0.8078], ["O", 0.7776, 0.7472, 0.8489], ["Si", 0.8768, 0.2755, 0.9311], ["O", 0.7943, 0.1656, 0.9574], ["Y", 0.0242, 0.3598, 0.8302], ["O", 0.3199, 0.2544, 0.7463], ["O", 0.8603, 0.1821, 0.6488], ["O", 0.715, 0.8412, 0.7945], ["O", 0.1288, 0.2869, 0.9615], ["O", 0.1776, 0.4926, 0.6908], ["Si", 0.2859, 0.9446, 0.8927], ["O", 0.1069, 0.5425, 0.798], ["Y", 0.5465, 0.41, 0.7393], ["Y", 0.5423, 0.0827, 0.722], ["O", 0.1658, 0.8204, 0.9627], ["O", 0.448, 0.072, 0.8936], ["Y", 0.6383, 0.1737, 0.8655], ["O", 0.3384, 0.9665, 0.7551], ["Y", 0.9017, 0.7203, 0.7232], ["O", 0.4374, 0.4006, 0.8099], ["O", 0.7152, 0.6229, 0.755], ["O", 0.0014, 0.0056, 0.6499], ["Y", 0.1095, 0.1177, 0.9285], ["O", 0.4438, 0.9591, 0.9613], ["O", 0.6865, 0.3476, 0.9629], ["O", 0.7984, 0.6373, 0.6513], ["O", 0.6899, 0.6461, 0.9029], ["O", 0.2905, 0.322, 0.9171], ["O", 0.0923, 0.4131, 0.7479], ["O", 0.6038, 0.474, 0.8574], ["O", 0.4712, 0.9575, 0.6466], ["Y", 0.5726, 0.8585, 0.8268], ["O", 0.3522, 0.6378, 0.646], ["Y", 0.7692, 0.5032, 0.9255], ["O", 0.6952, 0.4654, 0.8035], ["Si", 0.2188, 0.6061, 0.6658], ["O", 0.2669, 0.7568, 0.681], ["O", 0.0851, 0.5485, 0.8567], ["Y", 0.9166, 0.1948, 0.745], ["O", 0.9634, 0.6623, 0.8328], ["O", 0.7509, 0.813, 0.7087], ["O", 0.9705, 0.9743, 0.9601], ["O", 0.0007, 0.7846, 0.7648], ["O", 0.2011, 0.898, 0.647], ["Si", 0.3577, 0.6049, 0.863], ["Y", 0.8401, 0.7098, 0.7985], ["O", 0.3952, 0.8302, 0.7969], ["Y", 0.7806, 0.819, 0.9355], ["O", 0.5339, 0.2382, 0.8309], ["Si", 0.9343, 0.5411, 0.8572], ["O", 0.3489, 0.196, 0.6426], ["O", 0.8952, 0.5259, 0.6934], ["O", 0.5263, 0.66, 0.8604], ["O", 0.3183, 0.5139, 0.7803], ["O", 0.2066, 0.3307, 0.6446], ["O", 0.4534, 0.4738, 0.9593], ["O", 0.7072, 0.0212, 0.8817], ["O", 0.9916, 0.4329, 0.9401], ["Si", 0.3339, 0.91, 0.6658], ["O", 0.951, 0.2079, 0.9096], ["Y", 0.946, 0.349, 0.6804], ["Y", 0.2185, 0.4759, 0.9343], ["O", 0.5226, 0.8943, 0.7452], ["O", 0.3676, 0.0249, 0.691], ["O", 0.5424, 0.3486, 0.9192]]}, "definitions": "The barrier for holes is the channel's valence edge less the insulator's, and that for electrons is the insulator's conduction edge less the channel's. By our own rule, the glass's valence edge passes over one filled level for every 20 anions, which in oxides usually puts it 0.2 to 0.7 eV under the highest, and with nitrogen can put it further. Its conduction edge passes over up to as many empty levels that are spread over fewer than ten atoms.", "run_times": ["r²SCAN and HSE06 on the channel's crystal (4 atoms): 11 s on 16 vCPUs (Intel Xeon).", "melt, quench and vibrations of the glass with PET-MAD, 6 runs (108 atoms): 786 to 2,354 s each on 4 vCPUs (AMD EPYC, Intel Xeon).", "r²SCAN relaxation of the glass in the DFT code, 6 runs (108 atoms): 112 to 362 s each on 16 vCPUs (AMD EPYC, Intel Xeon).", "levels of the glass in the DFT code, once with HSE06 and twice with dielectric-dependent PBE0, 6 runs (108 atoms): 221 to 355 s each on 16 vCPUs (AMD EPYC, Intel Xeon).", "melt and quench of the insulator on the channel with PET-MAD, 10 runs (285 atoms): 1,086 to 1,793 s each on 16 vCPUs (AMD EPYC).", "r²SCAN relaxation of the stack in the DFT code, 10 runs (375 atoms): 290 to 603 s each on 16 vCPUs (AMD EPYC, Intel Xeon)."]}